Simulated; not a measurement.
{"formula": "Mg2SeS", "space_group": "I-42d", "property": "elastic stiffness", "method": {"name": "r²SCAN, from the stresses under strains of about 1% with the atoms relaxed, at 0 K", "program": "dft", "known_error": "In our tests of r²SCAN on semiconductors and insulators without moments, the bulk modulus was typically 6% from the measured one (167 crystals), and the shear modulus 4%, mostly too high (57)."}, "notes": ["The constants are the independent ones, in Voigt's notation, with x along a and y in the plane of a and b.", "The first three moduli are a polycrystal's, as Hill's means of Reuss's and Voigt's bounds, and they give the sound speeds and the Debye temperature. The hydrostatic bulk modulus is a single crystal's, in the limit of zero pressure. The minimum conductivity is Cahill's estimate of what vibrations alone would carry in the same solid fully disordered, at high temperature, and isn't the crystal's.", "An elastically stable crystal can still have unstable vibrations.", "The remaining notes are on the crystal's structure and ground state.", "The gap in r²SCAN is typically 20 to 30% too narrow, by our tests."], "structure": {"cell": {"a": 5.806, "c": 11.587}, "sites": [["Mg", "8d", 0.266, 0.25, 0.125], ["Se", "4a", 0, 0, 0], ["S", "4b", 0, 0, 0.5]], "relaxed_in": "r²SCAN", "starting_structure": "a calculated one from the Alexandria database"}, "values": {"bulk_modulus_GPa": 54.6, "shear_modulus_GPa": 19.4, "young_modulus_GPa": 51.9, "poisson_ratio": 0.34, "elastically_stable": true, "elastic_constants_GPa": {"C11": 68.8, "C12": 47.5, "C13": 47.5, "C33": 68.6, "C44": 29.0, "C66": 28.7}, "density_g_per_cm3": 2.71, "hydrostatic_bulk_modulus_GPa": 54.6, "bulk_modulus_bounds_GPa": [54.6, 54.6], "shear_modulus_bounds_GPa": [17.1, 21.6], "universal_anisotropy_index": 1.3, "bulk_over_shear_modulus": 2.82, "young_moduli_along_x_y_z_GPa": [30.0, 30.0, 29.8], "linear_compressibilities_along_x_y_z_per_TPa": [6.09, 6.09, 6.15], "longitudinal_sound_speed_km_per_s": 5.44, "transverse_sound_speed_km_per_s": 2.67, "mean_sound_speed_km_per_s": 3.0, "debye_temperature_K": 308, "minimum_lattice_thermal_conductivity_W_per_m_K": 0.71}, "ground_state": {"method": "r²SCAN", "program": "dft", "energy_above_hull_meV_per_atom": 22, "magnetic_order": "none"}, "run_times": {"this_property": ["r²SCAN relaxation in a fixed cell for the elastic constants, 2 runs (8 atoms, 5×5×5 k-mesh, 4 steps): 14 to 26 s each on 16 vCPUs.", "r²SCAN relaxation in a fixed cell for the elastic constants, 2 runs (8 atoms, 5×5×5 k-mesh, 4 steps): 30 s each on 4 vCPUs (AMD EPYC).", "Together these used 15 vCPU-minutes."]}}